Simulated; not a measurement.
{"formula": "Sc6Co2Ir", "space_group": "Immm", "property": "magnetic ground state among collinear orders", "method": {"name": "r²SCAN", "program": "dft", "known_error": "On metals of V to Ni other than oxides and halides in our tests, it told rightly whether a magnet has a net moment or is an antiferromagnet in 82 of 96, made strong magnets' net moments 14% too large on average, and gave moments to 13 of 22 that have no magnetic order. Its competing phases and elements may have used any of our builds. Put on one zero, their energies agreed within 0.13 meV per atom in nine of ten, but about one magnetic run in fifty ended in another state."}, "notes": ["The moments are spins alone, and a site's is that within a sphere whose radius is about 0.4 of its atom's shortest bond.", "A label such as Sc1 counts that element's sites, in the structure's order.", "The values with spin–orbit coupling rest on a further run, with no atom moved and the spins started along c. All the others leave it out.", "r²SCAN puts the magnetic metals Cr, Fe and Co too low in energy beside many of their compounds, so one that has been made can seem unstable, most of all where that element is among its competing phases.", "Plain r²SCAN's moments in the antiferromagnetic metals that we tested were about right where the measured ones are large, but 1 to 2 μB too high where those are about 2 μB or less. Plain r²SCAN also gives moments, small or large, to many metals that have no magnetic order."], "caution": "Some of these results are doubtful; see the notes after them.", "structure": {"cell": {"a": 8.632, "b": 8.846, "c": 8.808}, "sites": [["Sc", "8l", 0, 0.1966, 0.1724], ["Sc", "8m", 0.3087, 0, 0.2567], ["Sc", "8n", 0.3205, 0.262, 0], ["Co", "4e", 0.1523, 0, 0], ["Co", "4i", 0, 0, 0.3802], ["Ir", "2b", 0, 0.5, 0.5], ["Ir", "2d", 0.5, 0, 0.5]], "relaxed_in": "r²SCAN", "starting_structure": "a calculated one from the Alexandria database"}, "values": {"magnetic_order": "antiferromagnetic", "kind_of_order_is_decided_in_this_method": true, "net_moment_μB_per_formula_unit": 0.0, "site_moments_μB": {"Sc1": [0.15, -0.15], "Sc2": [0.06, -0.06], "Sc3": [0.04, -0.04], "Co1": [0.49, -0.49], "Co2": [0.76, -0.76]}, "with_spin_orbit": {"sizes_of_spin_moments_μB": {"Sc": {"from": 0.04, "to": 0.15}, "Co": {"from": 0.49, "to": 0.75}}}, "without_it_on_the_same_k_points": {"sizes_of_spin_moments_μB": {"Sc": {"from": 0.04, "to": 0.15}, "Co": {"from": 0.49, "to": 0.76}}}, "list_of_orders": [{"order": "the ground state's order (spins opposed in none of the Co1–Co1 pairs at 2.64 Å, all of the Co1–Co2 pairs at 5.44 Å and all of the Co1–Co1 pairs at 6.46 Å)", "energy_meV_per_magnetic_atom": -7.8}, {"order": "spins opposed in none of the Co1–Co1 pairs at 2.64 Å, half of the Co1–Co2 pairs at 5.44 Å and half of the Co1–Co1 pairs at 6.46 Å", "energy_meV_per_magnetic_atom": -1.6}, {"order": "parallel spins on Co1 and Co2", "energy_meV_per_magnetic_atom": 0}]}, "ground_state": {"method": "r²SCAN", "program": "dft", "energy_above_hull_meV_per_atom": 56}, "notes_on_the_results": {"notes": ["By their coarse meshes of k-points, the list's energies can be several meV off.", "Spins are parallel out to 3.60 Å, and opposed in all of the Co1–Co2 pairs at 5.45 Å and in none at 5.61 Å. The spins form alternating (010) layers, 4.4 Å apart.", "This is the lowest state found from 19 collinear starts. The list's distances and energies, per Co, are from rougher runs with fewer k-points, on the structure relaxed from parallel spins. With the two compared states relaxed and with the full k-points, this state lies 8.5 meV per Co below the state whose large Co spins are parallel. The list leaves out further states, from +1.6 up."]}}